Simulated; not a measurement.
{"formula": "GaAlAs2", "space_group": "R3m", "property": "point defect", "of": {"defect": "Mg on Al's site"}, "method": {"name": "HSE06 supercell at one k-point, with the atoms held where r²SCAN left them after a search in PBEsol, and corrected for its size", "program": "VASP 6.6.1, with our DFT code for the band gap and the permittivities, and pydefect 0.10.1 for the correction", "known_error": "Only two deep acceptors' levels were checked, which were 0.06 and 0.13 eV deeper than measured."}, "notes": ["Charges from +1 to −1 were calculated, in a supercell of 48 atoms whose images lie 10.6 Å apart. There, at one mean-value k-point, away from Γ, VASP relaxed six defect structures with PBEsol, and then, with r²SCAN, the best at each charge that the defect held. A relaxation stops, often at its first step in the second functional, once it is predicted to gain under 4 meV more in the first or 8 meV in the second, and that gain is counted. One that runs out of steps may have up to 50 meV left. The size correction (after Kumagai and Oba) uses a static permittivity of 11.7 to 11.8 by axis.", "Only the nearest neighbours are listed, so longer bonds may be left out.", "A shallow level's depth isn't the hybrid's own, since the model takes its mass and permittivity from the study in r²SCAN.", "The remaining notes are on the crystal's structure and ground state.", "The gap in r²SCAN is typically 20 to 30% too narrow, by our tests."], "caution": "Some of these results are doubtful; see the notes after them.", "structure": {"cell": {"a": 4.012, "c": 19.652}, "sites": [["Ga", "3a", 0, 0, 0], ["Al", "3a", 0, 0, 0.4995], ["As", "3a", 0, 0, 0.125], ["As", "3a", 0, 0, 0.6247]], "relaxed_in": "r²SCAN", "starting_structure": "a calculated one from the Materials Project"}, "values": {"host_band_gap_eV": 1.72, "stable_charges": [0, -1], "transition_levels": [{"charges": "0/-1", "above_valence_band_eV": 0.04, "below_conduction_band_eV": 1.67, "kind": "shallow acceptor"}]}, "ground_state": {"method": "r²SCAN", "program": "our DFT code", "energy_above_hull_meV_per_atom": 3, "magnetic_order": "none"}, "notes_on_the_results": {"notes": ["VASP then ran HSE06 on two of the defect's structures and on the perfect cell, with the atoms held. Those are the states that were stable in r²SCAN or might become so, and the hybrid hasn't tested any other charge. The valence-band top is the perfect cell's highest level, moved by r²SCAN's step from its k-point to the true top, and the gap of 1.7 eV is HSE06's by our DFT code.", "As the Fermi level rises through the gap, the defect's charge goes from 0 to −1. (0/−1) is shallow: no deeper state of its hole was found, and a hydrogen-like model with a calculated band mass of 0.43 free-electron masses binds it by roughly 0.042 eV. No positive state was found to be stable in the gap.", "Counting from the valence-band top, the study from r²SCAN's energies, in the same gap, has (0/−1) shallow, about 0.042 eV from the valence-band top by a hydrogen-like model.", "At a charge of −1, it has 4 As at 2.53 Å, where Al had 4 As at 2.45 Å.", "In HSE06 some of the charge is in a band at a charge of 0, so that state is left out.", "These further numbers aren't settled. A state at a charge of 0 isn't counted, since some of the charge is in a band. If it is counted, then by HSE06's own states, at 0 and −1, (0/−1) lies 0.23 eV above the valence-band top. The energy of so spread a hole depends on the cell. At its one k-point, the perfect crystal's highest filled level lies 0.11 eV below the valence-band top, and the hole gains up to 0.12 eV by exchange with itself."]}, "run_times": {"this_property": ["Our DFT code, r²SCAN single point (4 atoms, 108 k-points): 4 s on 4 vCPUs (AMD EPYC).", "Our DFT code, HSE06 single point with band energies (4 atoms, 196 k-points, bands at 1 k-point): 27 s on 16 vCPUs (AMD EPYC).", "Our DFT code, r²SCAN single point with band energies (4 atoms, 196 k-points, bands at 4 k-points): 8 s on 4 vCPUs (AMD EPYC).", "Our DFT code, r²SCAN DFPT Γ-point phonons, permittivity and Born charges with their ground state (4 atoms, 256 k-points, 864-point k-mesh for the density and further k-points of its own for the field's response): 47 s on 4 vCPUs (AMD EPYC 9R45).", "pydefect, finite-size charge corrections, 6 runs: 2 to 3 s each on 4 vCPUs (AMD EPYC), summing to 16 s.", "Its runs, timed or not, include those on the perfect crystal, and the semilocal search for the defect's structures."]}}